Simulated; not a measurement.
{"series": "Zn0.67Mg0.33O with n Ce on cation sites and n cation vacancies, in a cell of 48 formula units, stress-free", "what_changes": "the number n", "about": "These values are gathered from the members' own records, and the series may have further members that aren't given here. A pair of members is compared in the methods that have both. The methods disagree on it if two put it in opposite orders, each by more than any stated margin, and it's otherwise too close to tell if one is within that margin. Signs are counted likewise. A percentage is null where the mean size is within the margin. Agreement between methods doesn't show that they're right.", "quantities": [{"quantity": "the rock salt phase's energy over the wurtzite phase's, in meV per formula unit", "methods_and_checks": ["DFT, from structures that the learned potential PET-MAD proposed. Each semilocal functional has its own relaxations, and any other method is a single point on those of r²SCAN+rVV10. Rock salt's cations are always quasi-random. The nearest checks against measurements follow, for r²SCAN+rVV10. The dopant's share past which rock salt is lower than wurtzite, against where it first appears in films: 33% off on 4 values (mark 25%). This missed our marks. It's 49% against 35 to 40% in AlScN, 37% against 58% in ZnMgO, and 19% against 30% in AlCrN."], "members": [{"member": "n = 0 (Zn32Mg16O48)", "r²SCAN+rVV10": 15.5, "r²SCAN": 65.0, "PBEsol": 72.9, "LDA": 50.8, "HSE06": 116.6}, {"member": "n = 1 (Zn30Mg16CeO48)", "r²SCAN+rVV10": -4.0, "r²SCAN": 42.6, "PBEsol": 47.1, "LDA": 25.6, "HSE06": 89.1}, {"member": "n = 2 (Zn28Mg16Ce2O48)", "r²SCAN+rVV10": -19.6, "r²SCAN": 25.3, "PBEsol": 25.7, "LDA": 2.4, "HSE06": 72.0}], "agreement": {"margin": 2.0, "all methods": {"on_each_member's_sign": {"agree": 1, "disagree": 2}, "on_each_pair's_order": {"agree": 3, "disagree": 0}}, "r²SCAN against r²SCAN+rVV10": {"on_each_member's_sign": {"agree": 1, "disagree": 2}, "on_each_pair's_order": {"agree": 3, "disagree": 0}, "mean_difference": 47.0, "mean_absolute_difference_as_percent_of_the_mean_size": 360.6, "mean_absolute_difference_in_changes_between_members_as_percent_of_their_mean_size": 13.1}, "PBEsol against r²SCAN+rVV10": {"on_each_member's_sign": {"agree": 1, "disagree": 2}, "on_each_pair's_order": {"agree": 3, "disagree": 0}, "mean_difference": 51.3, "mean_absolute_difference_as_percent_of_the_mean_size": 393.4, "mean_absolute_difference_in_changes_between_members_as_percent_of_their_mean_size": 34.5}, "LDA against r²SCAN+rVV10": {"on_each_member's_sign": {"agree": 1, "disagree": 2}, "on_each_pair's_order": {"agree": 3, "disagree": 0}, "mean_difference": 29.0, "mean_absolute_difference_as_percent_of_the_mean_size": 222.3, "mean_absolute_difference_in_changes_between_members_as_percent_of_their_mean_size": 37.9}, "HSE06 against r²SCAN+rVV10": {"on_each_member's_sign": {"agree": 1, "disagree": 2}, "on_each_pair's_order": {"agree": 3, "disagree": 0}, "mean_difference": 95.3, "mean_absolute_difference_as_percent_of_the_mean_size": 730.9, "mean_absolute_difference_in_changes_between_members_as_percent_of_their_mean_size": 27.1}}}, {"quantity": "the wurtzite phase's gap, in eV", "methods_and_checks": ["DFT, from structures that the learned potential PET-MAD proposed. Each semilocal functional has its own relaxations, and any other method is a single point on those of r²SCAN+rVV10. The gap counts a defect's level. The nearest checks against measurements follow. The HSE06 gap, against AlScN, AlBN, AlYN and ZnMgO films: 12% off on 13 values (mark 10%); the changes are 39% off; 7 of 8 go the right way. This missed our marks."], "members": [{"member": "n = 0 (Zn32Mg16O48)", "r²SCAN+rVV10": 2.03, "r²SCAN": 2.07, "PBEsol": 1.48, "LDA": 1.59, "HSE06": 3.34}, {"member": "n = 1 (Zn30Mg16CeO48)", "r²SCAN+rVV10": 1.46, "r²SCAN": 1.42, "PBEsol": 1.27, "LDA": 1.31, "HSE06": 2.99}, {"member": "n = 2 (Zn28Mg16Ce2O48)", "r²SCAN+rVV10": 1.64, "r²SCAN": 1.6, "PBEsol": 1.43, "LDA": 1.43, "HSE06": 3.26}], "agreement": {"margin": 0.03, "all methods": {"on_each_member's_sign": {"agree": 3, "disagree": 0}, "on_each_pair's_order": {"agree": 3, "disagree": 0}}, "r²SCAN against r²SCAN+rVV10": {"on_each_member's_sign": {"agree": 3, "disagree": 0}, "on_each_pair's_order": {"agree": 3, "disagree": 0}, "mean_difference": -0.0133, "mean_absolute_difference_as_percent_of_the_mean_size": 2.3, "mean_absolute_difference_in_changes_between_members_as_percent_of_their_mean_size": 14.0}, "PBEsol against r²SCAN+rVV10": {"on_each_member's_sign": {"agree": 3, "disagree": 0}, "on_each_pair's_order": {"agree": 3, "disagree": 0}, "mean_difference": -0.317, "mean_absolute_difference_as_percent_of_the_mean_size": 18.5, "mean_absolute_difference_in_changes_between_members_as_percent_of_their_mean_size": 63.2}, "LDA against r²SCAN+rVV10": {"on_each_member's_sign": {"agree": 3, "disagree": 0}, "on_each_pair's_order": {"agree": 3, "disagree": 0}, "mean_difference": -0.267, "mean_absolute_difference_as_percent_of_the_mean_size": 15.6, "mean_absolute_difference_in_changes_between_members_as_percent_of_their_mean_size": 50.9}, "HSE06 against r²SCAN+rVV10": {"on_each_member's_sign": {"agree": 3, "disagree": 0}, "on_each_pair's_order": {"agree": 3, "disagree": 0}, "mean_difference": 1.49, "mean_absolute_difference_as_percent_of_the_mean_size": 86.9, "mean_absolute_difference_in_changes_between_members_as_percent_of_their_mean_size": 54.4}}}, {"quantity": "the barrier to uniform reversal by the layered hexagonal structure, in meV per formula unit", "methods_and_checks": ["DFT, from structures that the learned potential PET-MAD proposed. Each semilocal functional has its own relaxations, and any other method is a single point on those of r²SCAN+rVV10. A barrier is its top over the starting state, so it leaves out the larger climb from any lower structure on the way. Barriers have no measured values. The nearest checks against measurements follow, for r²SCAN+rVV10. The steepest slope of a uniform reversal's energy against its polarisation, in stress-free cells, against alloy films' coercive fields: 4.0 times as large on 9 values (mark 50%). This missed our marks. In clamped AlScN it's 6 times. Films switch by nuclei and moving walls. That slope's relative changes, against those of coercive fields: the changes are 39% off; 12 of 14 go the right way. This met our marks."], "members": [{"member": "n = 0 (Zn32Mg16O48)", "r²SCAN+rVV10": 51.2, "r²SCAN": 59.8, "PBEsol": 59.3, "LDA": 56.4, "HSE06": 70.0}, {"member": "n = 1 (Zn30Mg16CeO48)", "note": "Its own record lists a doubt. The free path reaches the same state as the route by the layered hexagonal structure over a lower top whose rows are also in step, so that band's barrier may be only an upper bound. The rest of the free path needn't be uniform, though.", "r²SCAN": 62.7, "PBEsol": 61.0, "LDA": 57.4, "HSE06": 75.8}, {"member": "n = 2 (Zn28Mg16Ce2O48)", "r²SCAN+rVV10": 32.2, "r²SCAN": 41.0, "PBEsol": 41.1, "LDA": 37.2, "HSE06": 50.6}]}, {"quantity": "the barrier on the lowest free path found, in meV per formula unit", "methods_and_checks": ["DFT, from structures that the learned potential PET-MAD proposed. Each semilocal functional has its own relaxations, and any other method is a single point on those of r²SCAN+rVV10. A barrier is its top over the starting state, so it leaves out the larger climb from any lower structure on the way. On a free path the rows of atoms needn't reverse in step, so its barrier depends on the cell's size. The main method is r²SCAN+rVV10. The other methods have only the saddle that is highest in the main one. Barriers have no measured values. The nearest checks against measurements follow, for r²SCAN+rVV10. The steepest slope of a uniform reversal's energy against its polarisation, in stress-free cells, against alloy films' coercive fields: 4.0 times as large on 9 values (mark 50%). This missed our marks. In clamped AlScN it's 6 times. Films switch by nuclei and moving walls. That slope's relative changes, against those of coercive fields: the changes are 39% off; 12 of 14 go the right way. This met our marks."], "members": [{"member": "n = 0 (Zn32Mg16O48)", "note": "Its rows are in step at its top.", "r²SCAN+rVV10": 51.1, "r²SCAN": 59.8, "PBEsol": 59.3, "LDA": 56.3, "HSE06": 70.0}, {"member": "n = 1 (Zn30Mg16CeO48)", "note": "Its rows are in step at its top.", "r²SCAN+rVV10": 49.1, "r²SCAN": 56.0, "PBEsol": 53.6, "LDA": 52.7, "HSE06": 63.5}, {"member": "n = 2 (Zn28Mg16Ce2O48)", "r²SCAN+rVV10": 24.9, "r²SCAN": 31.3, "PBEsol": 30.7, "LDA": 28.4, "HSE06": 36.7}], "agreement": {"margin": 2.0, "all methods": {"on_each_member's_sign": {"agree": 3, "disagree": 0}, "on_each_pair's_order": {"agree": 2, "disagree": 0, "too_close_to_tell": 1}}, "r²SCAN against r²SCAN+rVV10": {"on_each_member's_sign": {"agree": 3, "disagree": 0}, "on_each_pair's_order": {"agree": 2, "disagree": 0, "too_close_to_tell": 1}, "mean_difference": 7.33, "mean_absolute_difference_as_percent_of_the_mean_size": 17.6, "mean_absolute_difference_in_changes_between_members_as_percent_of_their_mean_size": 8.8}, "PBEsol against r²SCAN+rVV10": {"on_each_member's_sign": {"agree": 3, "disagree": 0}, "on_each_pair's_order": {"agree": 2, "disagree": 0, "too_close_to_tell": 1}, "mean_difference": 6.17, "mean_absolute_difference_as_percent_of_the_mean_size": 14.8, "mean_absolute_difference_in_changes_between_members_as_percent_of_their_mean_size": 14.1}, "LDA against r²SCAN+rVV10": {"on_each_member's_sign": {"agree": 3, "disagree": 0}, "on_each_pair's_order": {"agree": 2, "disagree": 0, "too_close_to_tell": 1}, "mean_difference": 4.1, "mean_absolute_difference_as_percent_of_the_mean_size": 9.8, "mean_absolute_difference_in_changes_between_members_as_percent_of_their_mean_size": 6.5}, "HSE06 against r²SCAN+rVV10": {"on_each_member's_sign": {"agree": 3, "disagree": 0}, "on_each_pair's_order": {"agree": 2, "disagree": 0, "too_close_to_tell": 1}, "mean_difference": 15.0, "mean_absolute_difference_as_percent_of_the_mean_size": 36.1, "mean_absolute_difference_in_changes_between_members_as_percent_of_their_mean_size": 27.1}}}, {"quantity": "the polarisation that reverses by the layered hexagonal structure, in μC/cm²", "methods_and_checks": ["DFT, from structures that the learned potential PET-MAD proposed. Each semilocal functional has its own relaxations, and any other method is a single point on those of r²SCAN+rVV10. The nearest checks against measurements follow, for r²SCAN+rVV10. The polarisation, against the remanent one of AlScN, AlBN, AlYN, AlGdN, GaScN and ZnMgO films: 7% off on 15 values (mark 10%); the changes are 37% off; 6 of 6 go the right way. This met our marks."], "members": [{"member": "n = 0 (Zn32Mg16O48)", "r²SCAN+rVV10": 82.5, "r²SCAN": 82.2, "PBEsol": 82.6, "LDA": 84.9}, {"member": "n = 1 (Zn30Mg16CeO48)", "r²SCAN+rVV10": 85.4, "r²SCAN": 85.1, "PBEsol": 85.6, "LDA": 87.9}, {"member": "n = 2 (Zn28Mg16Ce2O48)", "r²SCAN+rVV10": 70.1, "r²SCAN": 70.5, "PBEsol": 70.7, "LDA": 72.3}], "agreement": {"margin": 0.3, "all methods": {"on_each_member's_sign": {"agree": 3, "disagree": 0}, "on_each_pair's_order": {"agree": 3, "disagree": 0}}, "r²SCAN against r²SCAN+rVV10": {"on_each_member's_sign": {"agree": 3, "disagree": 0}, "on_each_pair's_order": {"agree": 3, "disagree": 0}, "mean_difference": -0.0667, "mean_absolute_difference_as_percent_of_the_mean_size": 0.4, "mean_absolute_difference_in_changes_between_members_as_percent_of_their_mean_size": 4.6}, "PBEsol against r²SCAN+rVV10": {"on_each_member's_sign": {"agree": 3, "disagree": 0}, "on_each_pair's_order": {"agree": 3, "disagree": 0}, "mean_difference": 0.3, "mean_absolute_difference_as_percent_of_the_mean_size": 0.4, "mean_absolute_difference_in_changes_between_members_as_percent_of_their_mean_size": 3.3}, "LDA against r²SCAN+rVV10": {"on_each_member's_sign": {"agree": 3, "disagree": 0}, "on_each_pair's_order": {"agree": 3, "disagree": 0}, "mean_difference": 2.37, "mean_absolute_difference_as_percent_of_the_mean_size": 3.0, "mean_absolute_difference_in_changes_between_members_as_percent_of_their_mean_size": 2.0}}}]}